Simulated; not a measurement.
{"formula": "Ba5Bi3O", "space_group": "I4/mcm", "property": "surface energy and band edges", "of": {"face": "(0 0 1)", "terminations": ["1.5 Ba (out of 2 Ba), with BiO at 1.53 Å beneath it as cut", "0.5 Ba (out of 2 Ba), with BaBi2 at 2.45 Å beneath it as cut"]}, "method": {"name": "r²SCAN+rVV10 on a slab, with HSE06 for the band edges that are marked so", "program": "dft", "known_error": "Magnets with a gap are untested, and on ten faces of other crystals ionisation energies were on average 0.8 eV too low in r²SCAN and 0.4 eV off in HSE06, and up to 1.7 and 1.1 too low."}, "notes": ["The slab was started in the crystal's magnetic order, and no other was tried at the face.", "The band edges given are the crystal's own.", "The surface stress is rough: in our test on one face of a metal, it went from 0.8 to 1.9 N/m with the mesh and the thickness.", "The cut shares one plane's atoms unevenly between the two sides, and a face that ends in a whole plane can have very different values.", "The slab's two sides differ, so its energy and stress are their means, and any pair of numbers is in the order of the terminations.", "The slab's atoms weren't shaken in DFT, so any distortion that orders the orbitals at the face may have been missed. In our tests with a U on six faces whose ions have a choice of orbitals, shaking lowered two surface energies, by 12 and 23%.", "The slab is bare and stoichiometric. A learned potential (PET-OMat) chose its cut and starting positions, from which r²SCAN+rVV10 relaxed it, with its middle held. A reconstruction may have been missed.", "The remaining notes are on the crystal's structure and ground state.", "The ground state's band edges weren't searched for again with spin–orbit coupling, so its gap with that may be too wide. The ground state's two gaps alone don't show whether spin–orbit coupling has inverted the bands.", "Without spin–orbit coupling, the gap in r²SCAN+rVV10 of a compound of Pb, Bi or Po can be far wider than the real one, as it is in PbTe and Bi₂Te₃.", "With spin–orbit coupling a gap in r²SCAN+rVV10 is usually too narrow, unless the bands are inverted, so it needn't be nearer the real one than the gap without.", "r²SCAN+rVV10 can choose the wrong magnetic order, or give one to a crystal that really has none."], "caution": "Some of these results are doubtful; see the notes after them.", "values": {"mean_surface_energy_J_per_m2": 0.77, "ionisation_energy_eV": [2.62, 2.2], "electron_affinity_eV": [2.25, 1.83], "ionisation_energy_hse06_eV": [2.63, 2.21], "electron_affinity_hse06_eV": [2.19, 1.77], "work_function_eV": [2.34, 1.92], "mean_tensile_surface_stress_averaged_over_directions_N_per_m": 0.6, "outer_atoms_move_out_from_slab_middle_A": [{"Ba": {"least": -0.15, "greatest": -0.01}}, {"Ba": -0.27}]}, "structure": {"cell": {"a": 9.3, "c": 15.952}, "sites": [["Ba", "4c", 0, 0, 0], ["Ba", "16l", 0.1508, 0.6508, 0.1538], ["Bi", "4a", 0, 0, 0.25], ["Bi", "8h", 0.3625, 0.8625, 0], ["O", "4b", 0, 0.5, 0.25]], "relaxed_in": "r²SCAN+rVV10", "starting_structure": "a calculated one from the Alexandria database", "slab": {"atoms": 108, "thickness_A": 23.9, "surface_cell": {"a": 13.15, "b": 13.16, "gamma": 90.0}}}, "ground_state": {"method": "r²SCAN+rVV10", "program": "dft", "energy_above_hull_meV_per_atom": 4, "magnetic_order": "antiferromagnetic"}, "notes_on_the_results": {"notes": ["The slab has next to no gap. That may be because its faces have states of their own or charge passes between them, but also because its d or f electrons have filled other orbitals than in the crystal, so all its values are doubtful.", "HSE06 was run on a mesh that is coarse for a slab with no gap, so its band edges are less sure.", "The cut breaks 15.0 Ba–Bi (3.64 to 3.99 Å) and 1.2 Ba–O (2.51 Å) bonds per nm², besides 11.6 Ba–Ba (3.97 to 4.31 Å) contacts, for the two new faces together.", "The values leave out spin–orbit coupling, which takes the crystal's gap from 0.36 to 0.14 eV, and can move both band edges. If it inverts the bands, the real face may have states that cross the gap.", "Another cut of this face, which the learned potential puts about as low or lower, wasn't calculated to the end or failed a check."]}, "run_times": {"this_property": ["The learned potential PET-OMat, first guess at the structure, which DFT may not use (36 atoms): 8 s on 4 vCPUs (Intel Xeon).", "The learned potential PET-OMat, screening and relaxations of candidate slabs, 4 runs: from 65 s (at most 96 atoms, 1 face) to 6.5 min (at most 178 atoms, 7 faces) on 16 vCPUs, summing to 13 min.", "r²SCAN+rVV10 relaxation in a fixed cell, 4 runs (spin-polarised, cell with vacuum): from 3.1 min (108 atoms, 4 k-points, 6 steps) to 15 min (108 atoms, 9 k-points, 6 steps) on 32 vCPUs, summing to 34 min.", "r²SCAN+rVV10 relaxation in a fixed cell, 7 runs (spin-polarised, cell with vacuum): from 6.4 min (72 atoms, 6 k-points, 8 steps) to 18 min (72 atoms, 9 k-points, 7 steps) on 16 vCPUs, summing to 82 min.", "r²SCAN+rVV10 single point, 3 runs (spin-polarised): from 4 s (36 atoms, 30 k-points) to 7 s (108 atoms, 4 k-points, cell with vacuum) on one H100 GPU, summing to 17 s.", "r²SCAN+rVV10 single point (36 atoms, 32 k-points, spin-polarised): 2.5 min on 4 vCPUs (Intel Xeon 6975P-C).", "r²SCAN+rVV10 single point, 5 runs (spin-polarised, cell with vacuum): from 5.9 min (180 atoms, 4 k-points) to 58 min (108 atoms, 25 k-points) on 32 vCPUs (Intel Xeon), summing to 1.8 h.", "r²SCAN+rVV10 single point, 10 runs (spin-polarised): from 47 s (36 atoms, 45 k-points) to 16 min (108 atoms, 9 k-points, cell with vacuum) on 16 vCPUs, summing to 60 min.", "r²SCAN+rVV10 single point with band energies, 2 runs (spin-polarised, cell with vacuum): 19 min (180 atoms, 4 k-points, bands at 9 k-points) and 41 min (108 atoms, 25 k-points, bands at 12 k-points) on 32 vCPUs (Intel Xeon).", "r²SCAN+rVV10 single point with band energies, 4 runs (spin-polarised): from 22 s (36 atoms, 8 k-points, bands at 1 k-point) to 21 min (108 atoms, 6 k-points, bands at 14 k-points, cell with vacuum) on 16 vCPUs (Intel Xeon), summing to 41 min.", "HSE06 single point with band energies (36 atoms, 4 k-points, bands at 5 k-points, spin-polarised): 86 s on 32 vCPUs (Intel Xeon).", "HSE06 single point (72 atoms, 2 k-points, spin-polarised, cell with vacuum): 18 min on 16 vCPUs (Intel Xeon).", "HSE06 single point (72 atoms, 4 k-points, spin-polarised, cell with vacuum): 14 min on 32 vCPUs (Intel Xeon).", "Together these used 171 vCPU-hours and 17 s of an H100.", "These runs were for 6 cuts of its faces together."]}}